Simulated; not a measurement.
{"material": "amorphous SiO₂/largely crystalline HfO₂ with an oxide layer of 50% Cs and 50% Gd", "family": "dipole layers between amorphous silica and largely crystalline hafnia", "design": {"dopant": "Gd", "codopant": "Cs", "share": 50}, "added_cations_1e14_per_cm2": {"Cs": 3.63, "Gd": 3.63}, "method": "Learned potentials made this structure. NEP89 quenched the two films, and PET-MAD relaxed them, and then, with every mass set to 25 u, melted the middle of the stack at 5000 K, held it at 3200 K for 4.5 ps, cooled it to 1400 K in 9 ps and then to 100 K, and relaxed it. r²SCAN in VASP at 420 eV (PAW, Γ point, dipole correction) then relaxed it for up to 12 steps, towards 0.12 eV/Å. Atoms tagged 0 stayed where the potentials put them, and those tagged 2 moved as one body. A threshold shift is the vacuum step of a blank, which is the same stack with a layer of HfO₂, less this stack's. The learned potential is poor for open 4f shells, so it melted Y in place of Gd, and only the DFT relaxation tells the two apart. There Gd is trivalent, with its 4f electrons held in the core, so their levels are left out of the gap. Our DFT code has no PAW file of Eu, Gd or Yb with 4f in the core, so VASP calculated these cells. The undoped ones are our DFT code's.", "check_against_measurements": "This method missed its check: for six elements, differences between mean shifts were 0.32 V off, where 0.25 was allowed and predicting no change gives 0.44. That supports a large change's direction, and not its size. The other quantities are unchecked. No measured shift was compared for Cs. Measured with Gd alone, in other stacks: about −0.35 V from a cap of unknown dose, though +0.11 V without the gate's silicon overlayer (Caraveo-Frescas et al., Applied Physics Letters, 2012).", "limits": "There is no silicon channel, gate metal or fixed charge, and the layer was put at the interface by hand. The potentials have no explicit long-range electrostatics. PET-MAD's energies favour large dipoles more than r²SCAN's do, so it probably exaggerates differences between layers. The slab's free faces can set its gap. The melt's height is fixed by an assumed volume for each oxide, which the added thickness mostly repeats.", "note": "This is one small glass. Its step scatters from glass to glass by 0.6 to 1.2 V, depending on the layer, so only the mean of many is a prediction. A state's shares are of its weight inside VASP's PAW spheres, and another division would give other shares.", "zero_of_the_shifts": "The blank only adds HfO₂ to HfO₂, which should shift nothing, yet its vacuum step lies 0.26 ± 0.05 V from that of the stack with no layer, for an unknown cause. So the zero of these shifts is unsure by about that much, and those from the blank were mostly more negative than the measured ones.", "threshold_shift_of_all_cells_V": {"mean": -1.103, "standard_error": 0.09, "cells": 126, "mean_from_the_stack_with_no_layer": -0.842}, "r2SCAN": {"vacuum_step_hafnia_less_silica_eV": -1.016, "slab_gap_eV": 3.515, "highest_filled_state_shares": {"O": 0.97, "Si": 0.02, "Hf": 0.0, "Cs": 0.01, "Gd": 0.0}, "lowest_empty_state_shares": {"O": 0.2, "Si": 0.03, "Hf": 0.71, "Cs": 0.03, "Gd": 0.03}, "threshold_shift_V": -0.543, "largest_force_left_eV_per_angstrom": 0.092, "dopants": {"Cs": {"effective_coordination_number": 5.5, "oxygen_bond_angstrom": 3.162, "share_of_its_oxygens_on_Si": 0.52, "share_of_its_oxygens_on_Hf": 0.48}, "Gd": {"effective_coordination_number": 5.89, "oxygen_bond_angstrom": 2.295, "share_of_its_oxygens_on_Si": 0.05, "share_of_its_oxygens_on_Hf": 0.9}}, "Si_O_Si_bridges": 46, "oxygens_on_one_Si": 4, "O_O_bonds": 0}, "structure_from_the_learned_potentials": {"cell_angstrom": [10.5, 10.5, 30.0], "elements": "O O Si O O O O Si Si O O Si O O O Si O O Si Si Si O O Si O O O Si O O Si Si O O O O O Si Si O O O Si Si O O Si O O Si O O O O O O O O O Si O Si Si O O O O Si Si O O Si O Hf O Hf O Hf Hf O O Hf Hf O O O O Hf O O O O O O O Hf O Hf O Hf O Hf O O Hf O O Hf O O O Hf O Hf O O O O O Hf O O O Hf O O O O Hf Hf O Hf Hf Hf O O O Hf O O O O O Hf O Cs O O Gd O O O Gd Gd Gd O O Cs Cs Cs", "tags": "0111010001010011100100100000110011000100101011101110101000011010111101111122111211212222112221121111121221112222222211111211121212211212222112221111111111111111", "positions_angstrom": [[2.293, 9.936, 7.248], [7.514, 0.634, 10.314], [5.908, 5.22, 14.078], [3.388, 5.355, 10.757], [10.026, 10.475, 7.453], [7.999, 7.227, 10.086], [7.614, 9.796, 6.145], [3.198, 8.731, 6.654], [0.568, 2.601, 8.721], [3.824, 1.405, 12.861], [9.346, 1.275, 5.356], [2.992, 0.013, 13.053], [1.461, 1.271, 8.729], [9.196, 4.045, 5.488], [5.599, 3.007, 11.962], [6.625, 6.556, 9.809], [4.708, 6.016, 13.15], [6.15, 9.936, 8.3], [1.002, 10.329, 8.148], [6.89, 3.931, 11.666], [3.392, 6.002, 7.53], [3.493, 7.612, 7.807], [7.115, 4.729, 13.077], [0.441, 7.893, 5.854], [5.853, 1.203, 6.338], [0.282, 7.858, 7.495], [1.754, 5.787, 7.597], [6.083, 5.442, 6.796], [5.422, 7.611, 10.582], [4.935, 10.298, 10.409], [0.398, 6.431, 8.306], [9.341, 2.633, 6.277], [6.556, 5.021, 10.538], [3.526, 2.774, 10.478], [2.081, 8.043, 5.582], [0.166, 2.857, 7.179], [4.703, 9.292, 6.172], [3.024, 4.133, 9.738], [6.062, 10.117, 6.684], [10.09, 9.16, 5.272], [3.128, 3.934, 12.814], [6.029, 2.026, 8.799], [3.354, 5.505, 12.367], [9.2, 10.286, 6.048], [0.703, 9.636, 9.598], [1.45, 3.803, 9.392], [0.56, 10.032, 11.163], [9.614, 5.577, 7.71], [9.769, 0.525, 11.487], [4.016, 2.744, 12.035], [9.716, 2.322, 9.595], [6.267, 6.156, 8.239], [6.726, 6.13, 15.148], [4.55, 5.86, 6.329], [1.811, 0.222, 11.91], [10.116, 6.56, 5.342], [7.469, 5.895, 6.022], [5.995, 3.833, 6.8], [8.076, 2.392, 7.257], [6.106, 0.508, 9.494], [2.471, 10.403, 14.548], [9.087, 5.544, 6.133], [8.774, 1.594, 10.685], [3.85, 4.76, 8.5], [0.496, 8.501, 11.79], [2.046, 6.509, 12.425], [4.027, 9.276, 12.542], [1.568, 7.438, 11.102], [6.465, 2.39, 7.282], [8.168, 2.884, 11.525], [2.881, 8.242, 10.541], [4.376, 8.814, 10.96], [6.341, 4.532, 20.938], [8.042, 5.963, 20.654], [4.625, 0.485, 22.718], [8.117, 1.747, 24.297], [2.872, 4.55, 21.043], [1.273, 5.787, 20.578], [0.788, 5.646, 17.296], [6.363, 2.898, 24.726], [2.893, 9.68, 21.022], [6.414, 8.472, 19.33], [9.864, 4.332, 23.195], [1.116, 1.773, 18.706], [4.625, 5.734, 22.713], [9.87, 0.456, 24.671], [1.114, 0.49, 22.714], [4.619, 6.994, 24.294], [9.916, 1.801, 20.724], [7.92, 9.921, 18.888], [9.873, 8.147, 24.724], [8.121, 8.463, 22.911], [4.622, 8.461, 22.906], [6.409, 10.019, 21.049], [5.049, 4.096, 14.826], [4.618, 1.747, 24.297], [7.842, 2.176, 19.252], [4.548, 5.963, 20.49], [2.65, 8.815, 17.229], [6.38, 3.548, 19.116], [6.977, 7.507, 17.607], [1.115, 1.747, 24.296], [10.008, 4.163, 16.937], [1.114, 3.214, 22.904], [1.117, 6.998, 24.291], [5.092, 2.089, 19.594], [1.173, 9.716, 19.063], [7.781, 5.884, 16.96], [6.374, 0.456, 24.669], [4.617, 3.208, 22.902], [2.867, 5.705, 24.656], [9.87, 9.584, 23.198], [8.113, 5.74, 22.714], [2.866, 4.328, 23.192], [8.115, 3.213, 22.906], [1.109, 5.738, 22.711], [9.845, 9.804, 21.057], [4.496, 4.647, 18.843], [6.263, 7.092, 20.835], [1.06, 0.59, 20.52], [4.683, 9.761, 19.061], [2.868, 8.145, 24.722], [9.869, 4.889, 20.967], [8.294, 0.523, 20.551], [4.622, 7.293, 18.951], [6.368, 5.705, 24.67], [2.798, 1.64, 20.829], [6.368, 8.146, 24.728], [2.921, 8.507, 19.158], [6.373, 9.58, 23.2], [8.125, 0.489, 22.716], [4.504, 0.491, 20.642], [4.26, 4.304, 16.662], [6.366, 4.332, 23.197], [3.492, 2.632, 17.075], [9.865, 2.898, 24.724], [2.868, 0.455, 24.664], [8.119, 6.994, 24.298], [2.866, 2.896, 24.722], [1.229, 4.518, 18.979], [8.542, 7.586, 19.816], [1.12, 8.464, 22.9], [9.864, 5.706, 24.666], [2.871, 9.58, 23.197], [10.156, 10.127, 16.703], [0.322, 3.211, 13.896], [9.618, 6.803, 16.824], [0.973, 7.015, 18.899], [9.806, 8.666, 18.292], [8.059, 4.961, 18.881], [6.386, 4.178, 17.162], [2.56, 5.397, 16.403], [9.871, 3.22, 19.044], [1.634, 0.158, 16.848], [2.923, 3.021, 19.235], [0.768, 6.649, 9.893], [2.833, 7.057, 20.729], [7.53, 0.966, 16.447], [8.114, 8.047, 12.664], [4.623, 8.298, 15.464]]}, "structure_after_r2SCAN": {"cell_angstrom": [10.5, 10.5, 30.0], "elements": "O O Si O O O O Si Si O O Si O O O Si O O Si Si Si O O Si O O O Si O O Si Si O O O O O Si Si O O O Si Si O O Si O O Si O O O O O O O O O Si O Si Si O O O O Si Si O O Si O Hf O Hf O Hf Hf O O Hf Hf O O O O Hf O O O O O O O Hf O Hf O Hf O Hf O O Hf O O Hf O O O Hf O Hf O O O O O Hf O O O Hf O O O O Hf Hf O Hf Hf Hf O O O Hf O O O O O Hf O Cs O O Gd O O O Gd Gd Gd O O Cs Cs Cs", "tags": "0111010001010011100100100000110011000100101011101110101000011010111101111122111211212222112221121111121221112222222211111211121212211212222112221111111111111111", "positions_angstrom": [[2.293, 9.936, 7.248], [7.524, 0.614, 10.289], [5.804, 5.168, 13.977], [3.321, 5.355, 10.718], [10.026, 10.475, 7.453], [8.011, 7.182, 10.119], [7.614, 9.796, 6.145], [3.198, 8.731, 6.654], [0.568, 2.601, 8.721], [3.794, 1.382, 12.843], [9.346, 1.275, 5.356], [2.984, -0.029, 12.996], [1.461, 1.271, 8.729], [9.196, 4.045, 5.488], [5.57, 2.947, 11.893], [6.629, 6.538, 9.812], [4.648, 6.007, 13.053], [6.15, 9.936, 8.3], [1.002, 10.329, 8.148], [6.857, 3.888, 11.609], [3.392, 6.002, 7.53], [3.493, 7.612, 7.807], [7.039, 4.679, 13.022], [0.441, 7.893, 5.854], [5.853, 1.203, 6.338], [0.282, 7.858, 7.495], [1.754, 5.787, 7.597], [6.083, 5.442, 6.796], [5.421, 7.591, 10.544], [4.93, 10.282, 10.399], [0.398, 6.431, 8.306], [9.341, 2.633, 6.277], [6.524, 4.985, 10.49], [3.503, 2.75, 10.433], [2.081, 8.043, 5.582], [0.166, 2.857, 7.179], [4.703, 9.292, 6.172], [3.005, 4.118, 9.714], [6.062, 10.117, 6.684], [10.09, 9.16, 5.272], [3.069, 3.9, 12.735], [6.029, 2.026, 8.799], [3.281, 5.48, 12.323], [9.2, 10.286, 6.048], [0.699, 9.615, 9.578], [1.432, 3.811, 9.376], [0.548, 10.017, 11.138], [9.614, 5.577, 7.71], [9.778, 0.522, 11.46], [3.986, 2.711, 11.994], [9.711, 2.315, 9.577], [6.267, 6.156, 8.239], [6.599, 6.063, 15.055], [4.55, 5.86, 6.329], [1.826, 0.198, 11.844], [10.116, 6.56, 5.342], [7.469, 5.895, 6.022], [5.995, 3.833, 6.8], [8.076, 2.392, 7.257], [6.105, 0.504, 9.498], [2.401, 10.34, 14.468], [9.087, 5.544, 6.133], [8.774, 1.583, 10.668], [3.85, 4.76, 8.5], [0.484, 8.498, 11.773], [1.992, 6.494, 12.41], [4.039, 9.252, 12.524], [1.552, 7.432, 11.091], [6.465, 2.39, 7.282], [8.137, 2.854, 11.492], [2.879, 8.22, 10.54], [4.382, 8.788, 10.941], [5.989, 4.378, 20.7], [7.696, 5.839, 20.416], [4.28, 0.332, 22.439], [7.772, 1.594, 24.018], [2.533, 4.397, 20.775], [0.936, 5.638, 20.342], [0.514, 5.685, 17.089], [6.018, 2.745, 24.447], [2.561, 9.517, 20.782], [6.084, 8.302, 19.085], [9.518, 4.18, 22.915], [0.753, 1.672, 18.439], [4.279, 5.582, 22.433], [9.525, 0.303, 24.392], [0.768, 0.337, 22.434], [4.274, 6.841, 24.015], [9.571, 1.658, 20.483], [7.536, 9.799, 18.628], [9.527, 7.995, 24.445], [7.775, 8.31, 22.632], [4.277, 8.309, 22.626], [6.055, 9.864, 20.779], [4.888, 4.048, 14.656], [4.273, 1.594, 24.018], [7.496, 2.019, 19.037], [4.219, 5.805, 20.244], [2.149, 8.425, 17.009], [6.055, 3.39, 18.889], [6.744, 7.267, 17.493], [0.769, 1.594, 24.016], [9.55, 4.314, 16.712], [0.769, 3.061, 22.625], [0.771, 6.845, 24.012], [4.755, 1.937, 19.348], [0.904, 9.63, 18.808], [7.661, 5.681, 16.787], [6.028, 0.304, 24.389], [4.272, 3.056, 22.623], [2.521, 5.552, 24.377], [9.525, 9.432, 22.918], [7.768, 5.587, 22.434], [2.52, 4.175, 22.912], [7.769, 3.06, 22.627], [0.763, 5.585, 22.432], [9.508, 9.672, 20.75], [4.206, 4.519, 18.57], [5.917, 6.93, 20.578], [0.714, 0.479, 20.27], [4.294, 9.609, 18.768], [2.522, 7.992, 24.443], [9.539, 4.733, 20.713], [7.938, 0.38, 20.29], [4.28, 7.149, 18.717], [6.022, 5.552, 24.391], [2.459, 1.473, 20.546], [6.022, 7.994, 24.448], [2.557, 8.313, 18.951], [6.028, 9.427, 22.92], [7.78, 0.336, 22.436], [4.157, 0.326, 20.36], [4.016, 4.197, 16.451], [6.02, 4.179, 22.917], [3.2, 2.529, 16.737], [9.52, 2.746, 24.445], [2.522, 0.303, 24.385], [7.774, 6.842, 24.019], [2.521, 2.744, 24.443], [0.9, 4.445, 18.687], [8.219, 7.483, 19.669], [0.774, 8.312, 22.621], [9.518, 5.553, 24.387], [2.525, 9.428, 22.918], [9.846, 10.083, 16.44], [0.748, 2.82, 14.31], [9.373, 6.838, 16.62], [0.608, 6.922, 18.761], [9.457, 8.602, 18.084], [7.728, 4.793, 18.698], [6.132, 3.981, 16.952], [2.258, 5.244, 16.192], [9.515, 3.127, 18.824], [1.372, -0.043, 16.646], [2.584, 2.891, 18.946], [0.752, 6.641, 9.887], [2.509, 6.888, 20.491], [7.182, 0.905, 16.122], [8.202, 7.853, 12.806], [4.388, 8.141, 15.469]]}, "run_times": ["melt and quench of 2 cells with the learned potential PET-MAD, 64 runs (160 atoms): 2,176 to 5,678 s each on 4 vCPUs (AMD EPYC, Intel Xeon).", "r²SCAN relaxation in VASP, 126 runs (160 atoms): 1,190 to 7,216 s each on 16 vCPUs (AMD EPYC, Intel Xeon).", "HSE06 single point in VASP, 4 runs (160 atoms): 1,273 to 1,780 s each on 16 vCPUs (AMD EPYC, Intel Xeon)."]}